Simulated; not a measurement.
{"formula": "SrC2", "space_group": "I4/mmm", "property": "elastic stiffness", "method": {"name": "r²SCAN, from the stresses under strains of about 1% with the atoms relaxed, at 0 K", "program": "dft", "known_error": "In our tests of r²SCAN on semiconductors and insulators without moments, the bulk modulus was typically 6% from the measured one (167 crystals), and the shear modulus 4%, mostly too high (57)."}, "notes": ["The constants are the independent ones, in Voigt's notation, with x along a and y in the plane of a and b.", "The remaining notes are on the crystal's structure and ground state.", "The gap in r²SCAN is typically 20 to 30% too narrow, by our tests."], "caution": "Some of these results are doubtful; see the notes after them.", "structure": {"cell": {"a": 4.101, "c": 6.806}, "sites": [["Sr", "2a", 0, 0, 0], ["C", "4e", 0, 0, 0.408]], "relaxed_in": "r²SCAN", "starting_structure": "a calculated one from the Materials Project"}, "values": {"bulk_modulus_GPa": null, "shear_modulus_GPa": null, "young_modulus_GPa": null, "poisson_ratio": null, "elastically_stable": false, "elastic_constants_GPa": {"C11": 89.2, "C12": 30.8, "C13": 16.0, "C33": 184, "C44": -1.1, "C66": 40.6}, "density_g_per_cm3": 3.24}, "measured": ["Measured: density 3.2 g/cm³ (tetragonal).", "Measured: density 3.19 g/cm³ (pycnometry)."], "ground_state": {"method": "r²SCAN", "program": "dft", "energy_above_hull_meV_per_atom": 11, "magnetic_order": "none"}, "notes_on_the_results": {"notes": ["The crystal is mechanically unstable, and has no moduli: the strain ε₄ lowers its energy. That strain's stiffness is so near zero that a small error could reverse this."]}, "run_times": {"this_property": ["r²SCAN relaxation in a fixed cell for the elastic constants, 4 runs (3 atoms, 7×7×7 k-mesh, 4 steps): 8 to 11 s each on 4 vCPUs (AMD EPYC), summing to 38 s."]}}